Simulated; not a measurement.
{"formula": "CrPd9Zn2", "space_group": "P4/mmm", "property": "plasma frequency and Fermi velocity", "method": {"name": "r²SCAN", "program": "The DFT code and BoltzTraP2 26.3.1", "known_error": "In our tests on 28 metals, its plasma frequencies missed the measured ones by 13% in the median and were mostly too high, most of all in the magnets Fe and FeSn, at 1.7 and 2.6 times the measured."}, "notes": ["BoltzTraP2 interpolated the bands from 7560 irreducible k-points. The sums over the Fermi surface are at 300 K, without spin–orbit coupling. The plasma frequency is Drude's, unscreened. All electrons are taken to have one mean free path λ, which isn't calculated. Correlations that make electrons heavier are left out.", "These are the figures of the magnetic order that is given, and can change much with that order.", "The remaining notes are on the crystal's structure and ground state.", "r²SCAN puts the magnetic metals Cr, Fe and Co too low in energy beside many of their compounds, so one that has been made can seem unstable, most of all where that element is among its competing phases.", "r²SCAN can give a metal moments that are too large, or that the real one lacks, and can choose the wrong order."], "values": {"plasma_frequency_eV": 3.67, "rms_fermi_velocity_1e5_m_per_s": 2.66, "resistivity_times_mean_free_path_1e-16_ohm_m2": 11.6, "lowest_plasma_frequency_eV": 3.04, "highest_plasma_frequency_eV": 3.94, "resistivity_times_mean_free_path_along_best_axis_1e-16_ohm_m2": 10.6, "resistivity_times_mean_free_path_along_worst_axis_1e-16_ohm_m2": 14.3}, "structure": {"cell": {"a": 3.874, "c": 11.666}, "sites": [["Cr", "1a", 0, 0, 0], ["Pd", "1c", 0.5, 0.5, 0], ["Pd", "2e", 0, 0.5, 0.5], ["Pd", "2h", 0.5, 0.5, 0.3328], ["Pd", "4i", 0, 0.5, 0.1674], ["Zn", "2g", 0, 0, 0.3361]], "relaxed_in": "r²SCAN", "starting_structure": "a calculated one from the Alexandria database"}, "ground_state": {"method": "r²SCAN", "program": "dft", "energy_above_hull_meV_per_atom": 25, "magnetic_order": "antiferromagnetic"}, "notes_on_the_results": {"notes": ["The plasma frequency is 3.94 eV in the ab plane and 3.04 along c, with a root mean square of 3.67. On their own k-mesh, these sums have 1.06 states per eV and atom at the Fermi level.", "The resistivity times λ is 10.6 × 10⁻¹⁶ Ω m² in the ab plane and 14.3 along c, with a harmonic mean of 11.6."]}, "run_times": {"this_property": ["r²SCAN single point with band energies, 71 runs (24 atoms, 243 k-points, spin-polarised): from 53 s to 2.5 min (both of those: bands at 210 k-points) on 16 vCPUs (AMD EPYC), summing to 2.0 h.", "BoltzTraP2, band interpolation and Boltzmann transport, 6 runs (24 atoms): from 6 s (34 bands, 30 irreducible k-points) to 77 s (38 bands, 2,669 irreducible k-points) on 4 vCPUs (Intel Xeon), summing to 2.1 min.", "BoltzTraP2, band interpolation and Boltzmann transport (24 atoms, 38 bands, 7,560 irreducible k-points): 5.7 min on 32 vCPUs (AMD EPYC).", "Together these used 35 vCPU-hours."]}}